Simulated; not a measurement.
{"title": "The residual resistivity of TiSi (FeB type) with Ti on sites of Si, 3.1 for each 100 of all its sites, which is 6% of its Si sites", "composition, at.%": {"Ti": 53.1, "Si": 46.9}, "the perfect crystal": "TiSi (FeB type), Pnma (62)", "series": ["The residual resistivity of TiSi (FeB type) with Ti on sites of Si", "The residual resistivity of TiSi (FeB type) with defects, about 3 for each 100 of all the crystal's sites", "The residual resistivity of silicides with the other element on sites of Si, about 3 for each 100 of all the crystal's sites"], "method": "The Kubo–Greenwood formula, summed by our own script on the levels and velocities of plane-wave PAW DFT in VASP 6.6.1, in PBEsol, r²SCAN and LDA, all on structures that PBEsol relaxed at 400 eV on 2×2×2 k-points. Each method has one self-consistent run on each cell, on 8 other inequivalent k-points, at 400 eV, with a Gaussian smearing of 0.1 eV and the PBE PAW datasets Si and Ti_pv. The moments are collinear and began parallel, but were free to turn over, and no other magnetic order was tried. Each spin's resistivity is fitted alone, and the two are combined in parallel, as if no spin flipped. PBEsol comes first, since r²SCAN tends to overestimate metals' moments. Since weak moments are easily lost, each run's charge first settled without spin, and moments of 1.2 μB on each Ti then had 20 steps of plain mixing, before Pulay's. The atoms' relaxation had no spin. The perfect crystal was run without spin. A periodic cell conducts perfectly by itself, so each one's conductivity, as a mean over directions, was summed with an added scattering rate η of 0.1 to 0.5 eV (a Lorentzian's half width), and fitted to 1/(ρ + aη) + cη. The result is the cells' mean ρ, and the extrapolation is our own. The atoms are at rest, so it leaves out phonons, as well as grain boundaries, surfaces, spin–orbit coupling and localisation beyond the cell.", "structures found by": "Three supercells of different shapes each had 96 Ti and 96 Si sites. In each, 6 random Si atoms were replaced by Ti. Each cell was shaken and relaxed on the learned potential PET-MAD, and PBEsol then relaxed its atoms and its cell. The disorder is frozen in, and wasn't annealed. We didn't calculate whether the crystal would hold so much, or would hold it in this form, so a real film may instead have other defects, clusters or a second phase.", "our tests": "We compared about 680 of our results with about 3 defects for each 100 sites, in PBEsol, with the dilute limit by another method and program, which they needn't match exactly. In hosts with ample carriers, about 530 defects with no spin gave a median of 0.99 times that limit, with four fifths between 0.78 and 1.22 times, and all between 0.3 and 2.5. Another 70 weak scatterers, whose limit is under 5 µΩ·cm, gave 0.8 to 2.3 times, and 34 that were run with spin 0.2 to 1.9. In semimetals and other hosts with few carriers, 46 gave 0.1 to 3.3 times. That leaves out the cases that we call unresolved and ten whose guests lay in another place, and no larger amount was compared. The functionals share these errors, so their spread is no bound on them.", "lab check": "This method narrowly passed its lab check on crystals. r²SCAN (or PBEsol, for three with moments) was off by a factor of 1.32 on average, where our limit for passing is 1.35, against the measured residual resistivities of 21 crystals with 2 to 26% of vacancies or solutes. It gave 0.6 to 1.3 times the measured value, but 3.5 times for one nitride whose perfect crystal is unstable. It put in the right order all ten pairs that differ only in amount, and whose measured values differ by over 20%. None had interstitials or exchanged atoms, and none was of NiAl, TiN, Ru, Mo, Rh or Ir.", "doubts": ["Its moments began parallel, and its electrons' spins never flip. Unaligned moments or spin–orbit coupling could raise the value. r²SCAN tends to overestimate metals' moments.", "Some of these results are doubtful; see the notes after them."], "results": {"PBEsol": {"the residual resistivity, in µΩ·cm": 157, "the same from each cell alone, µΩ·cm": [162, 159, 151], "the same from η of 0.2 to 0.6 eV, µΩ·cm": 163, "the same for each spin alone, along the starting moments and against them, as a mean over the cells with spin, µΩ·cm": [310, 320], "the same for the perfect crystal, which should give zero, µΩ·cm": 35.9, "states at the Fermi level, per eV and atom": 0.53, "the perfect crystal's states there": 0.27, "mean and largest size of an atom's moment, μB": [0.0, 0.09], "each cell's net moment and the sum of its atoms' moments' sizes, μB": [[0.1, 0.1], [0.1, 0.2]]}, "r²SCAN": {"the residual resistivity, in µΩ·cm": 146, "the same from each cell alone, µΩ·cm": [149, 154, 136], "the same from η of 0.2 to 0.6 eV, µΩ·cm": 157, "the same for each spin alone, along the starting moments and against them, as a mean over the cells with spin, µΩ·cm": [270, 320], "the same for the perfect crystal, which should give zero, µΩ·cm": 35.7, "states at the Fermi level, per eV and atom": 0.43, "the perfect crystal's states there": 0.24, "mean and largest size of an atom's moment, μB": [0.04, 0.82], "each cell's net moment and the sum of its atoms' moments' sizes, μB": [[8.1, 9.1], [6.9, 7.9], [7.8, 8.9]]}, "LDA": {"the residual resistivity, in µΩ·cm": 157, "the same from each cell alone, µΩ·cm": [162, 159, 151], "the same from η of 0.2 to 0.6 eV, µΩ·cm": 163, "the same for each spin alone, along the starting moments and against them, as a mean over the cells with spin, µΩ·cm": [310, 310], "the same for the perfect crystal, which should give zero, µΩ·cm": 36.3, "states at the Fermi level, per eV and atom": 0.54, "the perfect crystal's states there": 0.28, "mean and largest size of an atom's moment, μB": [0.0, 0.0], "each cell's net moment and the sum of its atoms' moments' sizes, μB": [[0.0, 0.0], [0.0, 0.0], [0.0, 0.0]]}}, "the methods' range, as % of their mean": 7, "the resistivity over the number of defects for each 100 of all the sites, µΩ·cm": {"PBEsol": 50, "r²SCAN": 47, "LDA": 50}, "the relaxed cells, in PBEsol": {"density, g/cm³": 4.36, "the perfect crystal's density, g/cm³": 4.34, "swelling over the perfect crystal with as many sites, % by volume (unsure by 0.5 points or more)": 1.2, "the largest principal strain of any cell against the perfect crystal, at equal volumes, % (unsure by up to 2 points)": 1.3, "rms move of the atoms from their sites, Å": 0.1, "shortest and typical distance from an atom of the first element to the nearest of the second, Å": {"Si–Si": [2.35, 2.39], "Si–Ti": [2.44, 2.54], "Ti–Ti": [2.52, 3.08]}}, "the first cell": {"vectors, Å": [[-12.82, -0.004, 0.002], [-0.005, -14.684, -0.013], [-0.002, 0.014, 14.994]], "atoms, Å": [["Si", -2.87, -10.02, 4.28], ["Si", -3.47, -8.25, 0.71], ["Si", -0.22, -8.26, 1.8], ["Si", -6.18, -10.03, 3.21], ["Si", -2.97, -10.07, 9.27], ["Si", -3.49, -8.23, 5.69], ["Si", -0.24, -8.27, 6.78], ["Si", -6.16, -10.06, 8.24], ["Si", -2.93, -10.07, 14.26], ["Si", -3.46, -8.23, 10.69], ["Si", -0.28, -8.26, 11.8], ["Si", -6.14, -10.07, 13.22], ["Si", -2.86, -6.45, 4.18], ["Si", -3.48, -4.62, 0.71], ["Si", -0.22, -4.59, 1.8], ["Si", -6.16, -6.44, 3.2], ["Si", -3.47, -4.68, 5.67], ["Si", -0.26, -4.55, 6.78], ["Si", -6.1, -6.44, 8.24], ["Si", -2.91, -6.42, 14.25], ["Si", -3.46, -4.65, 10.68], ["Si", -0.28, -4.57, 11.79], ["Si", -6.13, -6.43, 13.22], ["Si", -2.93, -2.82, 4.32], ["Si", -3.48, -0.94, 0.73], ["Si", -0.33, -0.89, 1.76], ["Si", -6.18, -2.85, 3.17], ["Si", -3.02, -2.75, 9.32], ["Si", -0.37, -0.9, 6.73], ["Si", -6.13, -2.78, 8.19], ["Si", -2.93, -2.76, 14.28], ["Si", -0.37, -0.9, 11.75], ["Si", -6.15, -2.77, 13.2], ["Si", -3.13, -13.75, 4.22], ["Si", -3.52, -11.91, 0.7], ["Si", -0.31, -11.96, 1.76], ["Si", -2.83, -13.71, 9.26], ["Si", -3.45, -11.82, 5.7], ["Si", -0.28, -11.94, 6.78], ["Si", -6.18, -13.7, 8.22], ["Si", -2.94, -13.74, 14.27], ["Si", -3.48, -11.9, 10.7], ["Si", -0.27, -11.9, 11.78], ["Si", -6.17, -13.73, 13.19], ["Si", -9.28, -10.15, 4.29], ["Si", -9.92, -8.29, 0.7], ["Si", -6.74, -8.24, 1.75], ["Si", -12.56, -10.16, 3.21], ["Si", -9.35, -10.06, 9.28], ["Si", -9.92, -8.29, 5.7], ["Si", -6.73, -8.24, 6.77], ["Si", -12.49, -10.11, 8.18], ["Si", -9.34, -10.1, 14.26], ["Si", -9.92, -8.23, 10.72], ["Si", -6.7, -8.25, 11.76], ["Si", -12.53, -10.1, 13.23], ["Si", -9.51, -6.42, 4.23], ["Si", -9.92, -4.57, 0.69], ["Si", -6.73, -4.64, 1.74], ["Si", -9.36, -6.41, 9.27], ["Si", -9.88, -4.54, 5.72], ["Si", -6.76, -4.66, 6.79], ["Si", -12.68, -6.41, 8.31], ["Si", -9.35, -6.42, 14.27], ["Si", -9.91, -4.57, 10.72], ["Si", -6.72, -4.62, 11.77], ["Si", -12.54, -6.42, 13.22], ["Si", -9.26, -2.7, 4.28], ["Si", -9.87, -0.91, 0.71], ["Si", -6.64, -0.93, 1.79], ["Si", -12.58, -2.69, 3.21], ["Si", -9.31, -2.77, 9.26], ["Si", -9.87, -0.89, 5.68], ["Si", -6.54, -0.91, 6.73], ["Si", -12.52, -2.7, 8.17], ["Si", -9.33, -2.73, 14.24], ["Si", -9.87, -0.94, 10.7], ["Si", -6.59, -0.91, 11.72], ["Si", -12.55, -2.72, 13.21], ["Si", -9.24, -13.78, 4.23], ["Si", -9.88, -11.96, 0.72], ["Si", -6.63, -11.94, 1.8], ["Si", -12.57, -13.78, 3.23], ["Si", -9.4, -13.76, 9.24], ["Si", -9.87, -11.97, 5.7], ["Si", -6.77, -11.84, 6.81], ["Si", -9.31, -13.76, 14.24], ["Si", -9.89, -11.91, 10.72], ["Si", -6.74, -11.88, 11.78], ["Si", -12.56, -13.77, 13.24], ["Ti", -2.08, -10.1, 1.84], ["Ti", -4.34, -8.24, 3.12], ["Ti", -1.08, -8.28, 4.34], ["Ti", -5.3, -10.05, 0.63], ["Ti", -2.06, -10.04, 6.86], ["Ti", -4.35, -8.28, 8.13], ["Ti", -1.06, -8.43, 9.4], ["Ti", -5.3, -10.04, 5.63], ["Ti", -2.09, -10.09, 11.85], ["Ti", -4.33, -8.25, 13.13], ["Ti", -1.11, -8.26, 14.36], ["Ti", -5.29, -10.08, 10.65], ["Ti", -2.02, -6.43, 1.8], ["Ti", -4.34, -4.65, 3.11], ["Ti", -1.1, -4.57, 4.33], ["Ti", -5.29, -6.44, 0.63], ["Ti", -2.0, -6.44, 6.66], ["Ti", -4.34, -4.6, 8.12], ["Ti", -1.08, -4.4, 9.38], ["Ti", -5.31, -6.44, 5.61], ["Ti", -2.68, -6.43, 9.12], ["Ti", -2.09, -6.43, 11.84], ["Ti", -4.34, -4.59, 13.13], ["Ti", -1.11, -4.57, 14.35], ["Ti", -5.28, -6.43, 10.64], ["Ti", -2.08, -2.78, 1.85], ["Ti", -4.27, -1.21, 3.08], ["Ti", -1.23, -0.89, 4.31], ["Ti", -5.3, -2.81, 0.61], ["Ti", -2.1, -2.83, 6.85], ["Ti", -4.36, -0.83, 8.33], ["Ti", -1.21, -1.01, 9.34], ["Ti", -5.36, -3.0, 5.57], ["Ti", -3.8, -0.95, 5.78], ["Ti", -2.1, -2.8, 11.86], ["Ti", -4.39, -0.92, 13.3], ["Ti", -1.15, -0.91, 14.34], ["Ti", -5.32, -2.88, 10.61], ["Ti", -3.6, -0.85, 10.85], ["Ti", -2.16, -13.74, 1.86], ["Ti", -4.28, -11.67, 3.1], ["Ti", -1.17, -11.94, 4.33], ["Ti", -5.31, -13.78, 0.59], ["Ti", -5.74, -13.8, 3.27], ["Ti", -2.14, -13.72, 6.78], ["Ti", -4.35, -11.89, 8.13], ["Ti", -1.13, -11.8, 9.35], ["Ti", -5.32, -13.5, 5.76], ["Ti", -2.05, -13.66, 11.85], ["Ti", -4.34, -11.91, 13.12], ["Ti", -1.14, -11.91, 14.35], ["Ti", -5.34, -13.6, 10.6], ["Ti", -8.5, -10.11, 1.84], ["Ti", -10.69, -8.47, 3.1], ["Ti", -7.6, -8.21, 4.34], ["Ti", -11.7, -10.15, 0.64], ["Ti", -8.53, -10.06, 6.87], ["Ti", -10.77, -8.22, 8.15], ["Ti", -7.56, -8.23, 9.35], ["Ti", -11.69, -10.13, 5.61], ["Ti", -8.52, -10.06, 11.85], ["Ti", -10.74, -8.26, 13.14], ["Ti", -7.56, -8.25, 14.33], ["Ti", -11.7, -10.08, 10.64], ["Ti", -8.57, -6.43, 1.86], ["Ti", -10.69, -4.38, 3.11], ["Ti", -7.58, -4.66, 4.34], ["Ti", -11.72, -6.43, 0.63], ["Ti", -12.28, -6.43, 3.34], ["Ti", -8.56, -6.44, 6.84], ["Ti", -10.78, -4.6, 8.15], ["Ti", -7.54, -4.61, 9.35], ["Ti", -11.66, -6.4, 5.84], ["Ti", -8.51, -6.42, 11.86], ["Ti", -10.75, -4.57, 13.14], ["Ti", -7.56, -4.6, 14.33], ["Ti", -11.72, -6.41, 10.66], ["Ti", -8.49, -2.76, 1.83], ["Ti", -10.73, -0.9, 3.13], ["Ti", -7.43, -0.93, 4.34], ["Ti", -11.71, -2.7, 0.63], ["Ti", -8.46, -2.71, 6.85], ["Ti", -10.68, -0.99, 8.08], ["Ti", -7.53, -0.9, 9.32], ["Ti", -11.69, -2.71, 5.61], ["Ti", -8.47, -2.73, 11.83], ["Ti", -10.74, -0.89, 13.12], ["Ti", -7.52, -0.92, 14.32], ["Ti", -11.71, -2.72, 10.63], ["Ti", -8.43, -13.78, 1.82], ["Ti", -10.73, -11.97, 3.14], ["Ti", -7.47, -11.94, 4.34], ["Ti", -11.69, -13.78, 0.64], ["Ti", -8.46, -13.79, 6.84], ["Ti", -10.71, -11.87, 8.11], ["Ti", -7.57, -11.9, 9.37], ["Ti", -11.72, -13.78, 5.63], ["Ti", -12.54, -13.8, 8.36], ["Ti", -8.48, -13.78, 11.81], ["Ti", -10.74, -11.94, 13.14], ["Ti", -7.53, -11.9, 14.35], ["Ti", -11.64, -13.77, 10.8]]}, "notes_on_the_results": {"doubts": ["The perfect crystal should give zero, but gives 36 µΩ·cm in PBEsol, 36 µΩ·cm in r²SCAN and 36 µΩ·cm in LDA, as the fit can take low transitions between a crystal's own bands for scattering. This value may be too high by about as much.", "The perfect crystal has few or slow carriers, which so few k-points sample poorly, so with few or weak defects the value may be off severalfold."]}, "run_times": ["relaxations with the learned potential PET-MAD, and not DFT, 4 runs (192 atoms): 22 to 100 s each on 4 vCPUs (AMD EPYC, Intel Xeon).", "PBEsol relaxation, in VASP, 4 runs (192 atoms): 1,471 to 6,161 s each on 32 vCPUs (AMD EPYC, Intel Xeon).", "r²SCAN single point with optical matrix elements, in VASP, 6 runs (192 atoms): 2,264 to 12,730 s each on 32 vCPUs (AMD EPYC).", "PBEsol single point with optical matrix elements, in VASP, 6 runs (192 atoms): 1,622 to 9,433 s each on 32 vCPUs (AMD EPYC, Intel Xeon).", "LDA single point with optical matrix elements, in VASP, 6 runs (192 atoms): 1,778 to 7,249 s each on 32 vCPUs (AMD EPYC, Intel Xeon)."]}